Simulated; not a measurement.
{"step": "CH3NCH2* → CH3NCH* + H*", "face": "hexagonal MoSi₂(10-11)", "about": "Part of a network of reactions for the thermal atomic layer deposition of MoSi2 on itself. The slab was cut from the crystal at rev-vdW-DF2's lattice (a = 4.612, c = 6.600 Å), and is 6.8 Å thick, with its lowest 45% of atoms held and Si outermost. In rev-vdW-DF2 it had the lowest surface energy, by only 0.7%, of 24 endings of 6 low-index faces that aren't polar, each in its smallest cell, at chemical potentials midway between those of the film's equilibria with its two neighbouring solids. In rev-vdW-DF2's tests of this slab with Cl, CO and an adatom, a finer k-mesh than the energies' moved an energy of adsorption by up to 0.02 eV (1.5%), a wider cell (where the site was the same) by 0.02 eV (1.3%), and more held layers by 0.03 eV (2.0%), where the percentages are of those energies' mean size. The solid MoSi2 of a cycle's reactions is the usual form, against which this one's static energy is +0.028 eV an atom in rev-vdW-DF2. The film is taken to be this form of the crystal, though it may grow in another, or be amorphous.", "method": "Plane-wave PAW DFT in our DFT code. rev-vdW-DF2 made the structures and vibrations, from starts that learned potentials proposed, and r²SCAN+rVV10, optB88-vdW and RPBE are single points on those structures. optB88-vdW is close kin to rev-vdW-DF2, so their agreement shows little, and RPBE has no dispersion, so it binds large fragments too weakly. A star marks what is adsorbed. Each fragment is alone in its cell on a clean face, where a film that grows is crowded and rough. Energies are electronic, with no zero-point energy unless they say so. The slab is Mo18Si42, with its lowest 27 atoms held, in a cell of 1.07 nm² by 22.5 Å, with a dipole correction. Its k-mesh is 2×2 shifted for structures and 3×3 for energies, which are extrapolated from a Gaussian smearing of 0.2 eV. Each energy had a search for lower electronic states. rev-vdW-DF2's also tested for a magnet, and the other methods have spin only where it found one. Wavenumbers are with the slab held still, so by the reduced mass the stretch of a bond to one of its atoms is too low, by up to about half where that atom is much the lighter. Reactants and products are each at their lowest found, and apart, from runs that aren't among those timed here. Free molecules and solids were relaxed in rev-vdW-DF2 too, in cells and meshes of their own, and each method has one cutoff for them and the slab. Atoms count as bonded within 1.22 times the sum of their covalent radii plus 0.1 Å, and hollows of different stacking aren't told apart.", "search": "The learned potential PET-MAD began 18 scans and 40 guesses with the bonds half made, and refined the lowest, which it also tried at 24 other places. Another learned potential climbed from 32 copies of the lowest tops. DFT tried 3 of the lowest paths, and a lower one may exist. Moves between sites and conformers are taken to be faster than the step. One calculator jumped between all these structures, which is the likely cause of any warning on its trajectory's energy.", "known_errors": ["Against 15 barriers of small molecules on Ru, Rh, Ir and NiAl, derived from measurements (three are those of functionals that match molecular beams, one of them RPBE), the mean absolute error was 0.41 eV (46% of the mean size) in rev-vdW-DF2, 0.50 (55%) in r²SCAN+rVV10, 0.35 (39%) in optB88-vdW and 0.16 (18%) in RPBE. On average rev-vdW-DF2 put the 7 from the gas 0.56 eV (77%) too low, the 5 splittings on the surface 0.29 eV (31%) too low and the 3 recombinations 0.28 eV (22%) too high. In rev-vdW-DF2, 29 differences between them of over 0.2 eV (0.87 on average) were 58% off, and 86% had the right sign. So rev-vdW-DF2 missed our pass mark (0.2 eV and 25%, with differences under 50% off and 85% right in sign). RPBE met it. Trends between faces are barely tested. No measured case had a halogen, a precursor or a large ligand, or was on Mo or a silicide.", "A random 162 steps were searched again on PET-MAD alone, about three times as hard and from another seed. In rev-vdW-DF2 its top was over 0.1 eV lower (about 14% of a typical barrier) in 24, and that much higher in 11. Only 10 of the lower ones were converged saddles that lead to the products, and those were at most 0.5 eV lower.", "As a test of the program alone, VASP made r²SCAN+rVV10 single points on the same structures for 1099 steps of smaller fragments without spin. Its barriers differed from our DFT code's by a mean 0.004 eV (0.6% of their mean size), and by at most 0.03."], "outcome": "The top is a saddle that was converged on DFT's forces, with a negative curvature along its mode. DFT relaxations from its two sides gave the structures before and after it. Those could stop at 0.05 eV/Å, so either may be a shelf and no true minimum.", "top_above_the_reactants_eV": {"rev-vdW-DF2": 0.94, "r²SCAN+rVV10": 0.99, "optB88-vdW": 1.06, "RPBE": 1.0, "range": "0.12 eV, 12% of their mean size (0.12 eV without RPBE)"}, "top_above_the_free_molecule_eV": {"rev-vdW-DF2": -1.03, "r²SCAN+rVV10": -1.23, "optB88-vdW": -0.93, "RPBE": 0.07, "range": "1.30 eV, 160% of their mean size (0.30 eV without RPBE)", "signs": "differ, but only by RPBE's"}, "reaction_energy_eV": {"rev-vdW-DF2": -0.16, "r²SCAN+rVV10": -0.12, "optB88-vdW": -0.13, "RPBE": 0.02, "range": "0.18 eV, 167% of their mean size (0.04 eV without RPBE)", "signs": "too near zero to tell"}, "rates": {"about": "By transition-state theory, at kT/h over the highest in free energy of the top and the two sides, with no tunnelling, diffusion or count of equivalent paths. Where two fragments meet, a constant is per site, and is to be multiplied by both coverages. The adsorbate's atoms vibrate harmonically on a rigid slab, with imaginary modes and those under 50 cm⁻¹ raised to that, which understates the entropy of what is loosely bound.", "°C": [200, 300, 400], "forward": {"rev-vdW-DF2_zero_point_change_to_the_top_eV": -0.14, "rev-vdW-DF2_prefactor_over_the_top_at_300_°C_per_s": "7.7e+12", "log10_rate_constant_per_s": {"rev-vdW-DF2": [4.3, 5.9, 7.0], "r²SCAN+rVV10": [3.7, 5.4, 6.6], "optB88-vdW": [3.1, 4.8, 6.1], "RPBE": [3.6, 5.3, 6.5], "range": [1.2, 1.1, 0.9], "range_without_RPBE": [1.2, 1.1, 0.9]}}, "backward": {"rev-vdW-DF2_zero_point_change_to_the_top_eV": -0.02, "rev-vdW-DF2_prefactor_over_the_top_at_300_°C_per_s": "1.2e+13", "log10_rate_constant_per_s": {"rev-vdW-DF2": [1.4, 3.5, 5.0], "r²SCAN+rVV10": [1.3, 3.4, 4.9], "optB88-vdW": [0.6, 2.8, 4.4], "RPBE": [2.7, 4.5, 5.8], "range": [2.1, 1.7, 1.4], "range_without_RPBE": [0.8, 0.7, 0.6]}}, "from_the_gas": {"about": "Of an ideal gas that is trapped at every collision, and then either leaves or takes this step, on 15 sites a nm².", "collisions_per_site_and_s_at_10_Pa": [12000.0, 11000.0, 10000.0], "log10_chance_per_collision": {"rev-vdW-DF2": [0.0, 0.0, 0.0], "r²SCAN+rVV10": [0.0, 0.0, 0.0], "optB88-vdW": [0.0, 0.0, 0.0], "RPBE": [-5.7, -5.6, -5.4], "range": [5.7, 5.6, 5.4], "range_without_RPBE": [0.0, 0.0, 0.0]}}}, "in_rev-vdW-DF2": {"apart": {"CH3NCH2*": "C to 1 Si; N to 1 Mo and 1 Si", "CH3NCH*": "C to 1 Mo and 1 Si; N to 1 Mo and 1 Si", "H*": "H to 1 Mo and 1 Si"}, "along_the_path": {"before": {"eV_against_the_top_on_the_structures_mesh": -0.02, "parting_C1–H3_Å": 1.25, "bonded": "C to 1 Mo and 1 Si; H to 1 Mo; N to 1 Mo and 1 Si"}, "top": {"eV_against_the_top_on_the_structures_mesh": 0.0, "parting_C1–H3_Å": 1.43, "bonded": "C to 1 Mo and 1 Si; H to 1 Mo; N to 1 Mo and 1 Si"}, "after": {"eV_against_the_top_on_the_structures_mesh": -0.77, "parting_C1–H3_Å": 2.46, "bonded": "C to 1 Mo and 1 Si; H to 1 Mo and 1 Si; N to 1 Mo and 1 Si"}}, "at_the_top": {"bonds_to_the_slab_Å": {"C1–Si(s)": [1.9], "C1–Mo(s)": [2.28], "H3–Mo(s)": [1.83], "N4–Si(s)": [1.87], "N4–Mo(s)": [2.28]}, "own_bonds_Å": {"C1–H2": 1.1, "C1–N4": 1.42, "N4–C5": 1.48, "C5–H6": 1.1, "C5–H7": 1.1, "C5–H8": 1.1}, "bader_charge_e": -1.36, "bader_charges_e": {"C1": -0.39, "H2": 0.07, "H3": -0.08, "N4": -1.35, "C5": 0.29, "H6": 0.03, "H7": 0.02, "H8": 0.04}, "work_function_eV": {"clean": 5.07, "with_it": 4.25}, "d_band_centre_of_the_bonded_atoms_when_clean_eV": -0.1, "largest_move_of_a_slab_atom_Å": 0.41, "wavenumbers_cm-1": "594i 146 183 235 323 351 385 471 630 727 932 1057 1064 1090 1183 1216 1391 1418 1433 1634 2925 2960 3009 3042", "structure_Å": "C1 0.00 0.00 0.75; H2 0.02 -0.62 1.66; H3 -1.04 -0.86 0.29; N4 -0.64 1.25 0.90; C5 -1.49 1.35 2.11; H6 -1.98 0.39 2.30; H7 -0.85 1.62 2.97; H8 -2.26 2.12 1.97; Mo(s) -1.33 0.32 -1.07; Si(s) 1.33 -0.34 -0.56; Si(s) -0.11 2.87 0.14"}}, "notes": ["No barrier was sought between the gas and its adsorbed state."], "run_times": ["a search for a fragment's poses with the learned potential PET-MAD (68 atoms): 406 s on 16 vCPUs (AMD EPYC).", "a search for a step's saddles with the learned potential PET-MAD (68 atoms): 421 s on 16 vCPUs (AMD EPYC).", "rev-vdW-DF2 search for a saddle and its ends in our DFT code, with the learned potential PET-MAD choosing the steps (68 atoms): 542 s on 16 vCPUs (Intel Xeon).", "rev-vdW-DF2 relaxation of a slab in our DFT code (60 atoms): 35 s on 16 vCPUs (Intel Xeon).", "rev-vdW-DF2 single point on a slab in our DFT code, with a search for lower electronic states, 3 runs (60 to 68 atoms): 17 to 202 s each on 16 vCPUs (AMD EPYC).", "r²SCAN+rVV10 single point on a slab in our DFT code, with a search for lower electronic states, 2 runs (60 to 68 atoms): 61 to 115 s each on 16 vCPUs (AMD EPYC).", "optB88-vdW single point on a slab in our DFT code, with a search for lower electronic states, 2 runs (60 to 68 atoms): 30 to 101 s each on 16 vCPUs (AMD EPYC, Intel Xeon).", "RPBE single point on a slab in our DFT code, with a search for lower electronic states, 2 runs (60 to 68 atoms): 17 to 34 s each on 16 vCPUs (AMD EPYC, Intel Xeon).", "searches for saddles and their ends with a learned potential, and not DFT (68 atoms): 35 s on one shared H100.", "rev-vdW-DF2 force constants of an adsorbate by finite differences in our DFT code, 2 runs (68 atoms): 202 to 398 s each on 16 vCPUs (AMD EPYC, Intel Xeon)."]}